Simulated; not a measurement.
{"formula": "Sr3(PO4)2", "space_group": "R-3m", "property": "Seebeck coefficient against doping and temperature", "of": {"carriers": "holes"}, "method": {"name": "Boltzmann equation at a constant relaxation time, on r²SCAN's bands with spin–orbit coupling", "program": "The DFT code and BoltzTraP2 26.3.1"}, "notes": ["BoltzTraP2 interpolated the bands from 86 k-points that symmetry leaves distinct, and misses further points near the edges by about 2 meV.", "Each mass is that of one parabolic band with as many holes and the same conductivity or Seebeck coefficient.", "The values without an axis are for grains of all orientations side by side.", "While one sign of carrier conducts, the coefficient depends on how the relaxation time changes with energy, and not on its length. The second set of values has scattering in proportion to the density of states, which in doped crystals missed measurements by more, nearly always falling short, and sometimes had the wrong sign.", "Doping only moves the Fermi level in the static crystal's bands, which is crude at 10²¹ per cm³. Phonon drag and polarons are left out, and whether the crystal can be so doped or so heated isn't calculated.", "The remaining notes are on the crystal's structure and ground state.", "The gap in r²SCAN is typically 20 to 30% too narrow, by our tests."], "caution": "Some of these results are doubtful; see the notes after them.", "values": {"net_doping_per_cm3": [1e+18, 1e+19, 1e+20, 1e+21], "seebeck_coefficient_microvolt_per_K": {"300 K": [698, 500, 305, 129], "600 K": [786, 587, 390, 198], "900 K": [831, 633, 435, 239]}, "seebeck_coefficient_with_scattering_by_density_of_states_microvolt_per_K": {"300 K": [624, 427, 236, 76], "600 K": [722, 524, 326, 139], "900 K": [777, 579, 381, 188]}, "seebeck_coefficient_by_axis_microvolt_per_K": {"a": {"300 K": [708, 510, 315, 137], "600 K": [798, 600, 402, 211], "900 K": [847, 649, 451, 255]}, "c": {"300 K": [691, 493, 298, 123], "600 K": [776, 578, 380, 189], "900 K": [818, 619, 421, 224]}}, "conductivity_over_relaxation_time_1e18_per_ohm_m_s": {"300 K": [0.0091, 0.091, 0.9, 8.2], "600 K": [0.0069, 0.069, 0.69, 6.3], "900 K": [0.005, 0.05, 0.5, 4.7]}, "conductivity_over_relaxation_time_by_axis_1e18_per_ohm_m_s": {"a": {"300 K": [0.0054, 0.054, 0.54, 5.1], "600 K": [0.0044, 0.044, 0.44, 4.2], "900 K": [0.0034, 0.034, 0.34, 3.3]}, "c": {"300 K": [0.017, 0.17, 1.6, 14], "600 K": [0.012, 0.12, 1.2, 11], "900 K": [0.0082, 0.082, 0.81, 7.5]}}, "fermi_level_below_the_valence_band_top_eV": {"300 K": [-0.14, -0.08, -0.02, 0.06], "600 K": [-0.35, -0.23, -0.11, 0.02], "900 K": [-0.59, -0.41, -0.23, -0.04]}, "conductivity_mass_in_electron_masses": {"300 K": [3.1, 3.1, 3.1, 3.4], "600 K": [4.1, 4.1, 4.1, 4.5], "900 K": [5.6, 5.6, 5.6, 6.0]}, "seebeck_mass_in_electron_masses": {"300 K": [4.9, 4.9, 4.9, 5.0], "600 K": [4.8, 4.8, 4.8, 4.7], "900 K": [4.6, 4.6, 4.5, 4.5]}, "highest_power_factor_over_relaxation_time_1e10_W_per_m_K2_s": {"300 K": 14, "600 K": 25, "900 K": 27}, "doping_at_that_power_factor_per_cm3": {"300 K": 7e+20, "600 K": 1e+21, "900 K": 1e+21}, "seebeck_coefficient_at_that_power_factor_microvolt_per_K": {"300 K": 152, "600 K": 198, "900 K": 239}, "gap_of_these_bands_eV": 6.44}, "structure": {"cell": {"a": 5.391, "c": 19.821}, "sites": [["Sr", "3a", 0, 0, 0], ["Sr", "6c", 0, 0, 0.2066], ["P", "6c", 0, 0, 0.4067], ["O", "6c", 0, 0, 0.3294], ["O", "18h", 0.156, 0.844, 0.5668]], "relaxed_in": "r²SCAN", "starting_structure": "a measured one from the Crystallography Open Database"}, "ground_state": {"method": "r²SCAN", "program": "dft", "energy_above_hull_meV_per_atom": 0, "magnetic_order": "none"}, "notes_on_the_results": {"notes": ["The bands have a gap of 6.44 eV, against a gap of 6.45 eV without spin–orbit coupling.", "Within 0.3 eV of their top, the valence bands have maxima at the zone-boundary point k = (0, 0, 1.5) (one valley), at the zone-boundary point k = (0, 0, 1.5) (one valley, 0.02 eV lower) and at the zone-boundary point k = (0, 0, 1.5) (one valley, 0.21 eV lower). Here k is in the reciprocal axes of the conventional cell. Valleys with a barrier of under 15 meV between them count as one.", "The highest power factor is sought among the dopings of 10¹⁷ to 10²¹ per cm³ that give the coefficient the carriers' own sign, and leave the Fermi level within 0.5 eV of the gap. At 600 and 900 K it is still rising at one of those limits."], "on_the_method": {"known_error": "In our only tests with gaps over 1 eV in r²SCAN, on three oxides and TiCoSb, whose gaps reach 2.2 eV, it fell short of all 14 measured coefficients, typically by a third."}}, "run_times": {"this_property": ["r²SCAN+SOC single point with band energies, 3 runs (13 atoms, 108 k-points): from 9 s (bands at 16 k-points) to 22 s (bands at 66 k-points) on 16 vCPUs (AMD EPYC), summing to 45 s.", "BoltzTraP2, band interpolation and Boltzmann transport (13 atoms, 12 bands, 86 irreducible k-points): 6 s on 4 vCPUs (Intel Xeon).", "BoltzTraP2, band interpolation and search for valleys (13 atoms, 12 bands, 86 irreducible k-points): 3 s on 4 vCPUs (Intel Xeon).", "Together these used 13 vCPU-minutes."]}}